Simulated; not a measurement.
{"formula": "GaTaO4", "space_group": "C2/m", "property": "relaxed structure and formation energy", "method": {"name": "r²SCAN", "program": "dft", "known_error": "On oxides and halides in our tests, it missed measured formation enthalpies by 0.07 eV per atom and volumes by 1% on average. Its competing phases and elements may have used any of our builds. Put on one zero, their energies agreed within 0.13 meV per atom in nine of ten, but about one magnetic run in fifty ended in another state."}, "notes": ["A learned potential took the relaxation's first steps, and DFT finished it. No distortion of lower symmetry was looked for, except any that an order of spins or orbitals brings, so the crystal may be unstable against one.", "The values with spin–orbit coupling rest on a further run, with no atom moved. All the others leave it out.", "The hull is built from a list of measured and predicted phases of these elements, in the same method. Most of those were relaxed by a learned potential and then loosely by DFT, which in a few left the potential's cell as it was.", "In our tests the cohesive energies of 22 transition metals missed by 0.4 eV per atom on average, and a compound carries its elements' errors in proportion.", "A label such as O1 counts that element's sites, in the structure's order.", "The formation energy is relative to α-Ga, bcc Ta and O₂ molecules.", "In a wide-gap oxide of Ti, V, Nb, Ta, Mo or W, the gap in r²SCAN is typically 0 to 15% below the measured edge of absorption, by our tests."], "structure": {"cell": {"a": 12.487, "b": 3.753, "c": 6.683, "beta": 106.94}, "sites": [["Ga", "4i", 0.0938, 0, 0.1951], ["Ta", "4i", 0.1911, 0, 0.769], ["O", "4i", 0.0647, 0, 0.8818], ["O", "4i", 0.1259, 0, 0.4925], ["O", "4i", 0.2722, 0, 0.1543], ["O", "4i", 0.3556, 0, 0.7932]], "relaxed_in": "r²SCAN", "before_relaxation": {"source": "a calculated one from the Alexandria database", "space_group": "C2/m", "cell": {"a": 12.686, "b": 3.786, "c": 6.763, "beta": 107.12}, "sites": [["Ga", "4i", 0.0934, 0, 0.1971], ["Ta", "4i", 0.1905, 0, 0.7704], ["O", "4i", 0.0647, 0, 0.8828], ["O", "4i", 0.124, 0, 0.4945], ["O", "4i", 0.2732, 0, 0.1539], ["O", "4i", 0.3535, 0, 0.79]]}}, "values": {"formation_energy_eV_per_atom": -2.629, "energy_above_hull_meV_per_atom": 58, "cohesive_energy_eV_per_atom": 6.32, "band_gap_eV": 4.27, "gap_is_direct": false, "least_direct_gap_eV": 4.45, "density_g_per_cm3": 6.98, "volume_Å3_per_atom": 12.48, "magnetic_order": "none", "formation_energy_with_spin_orbit_eV_per_atom": -2.626, "band_gap_with_spin_orbit_eV": 4.26, "least_direct_gap_with_spin_orbit_eV": 4.44, "dimensions_of_bonding": 3, "is_polar": false, "nearest_neighbours_Å": {"Ta–O": 1.79, "Ga–O": 1.89}, "neighbours": {"Ga": "6 O (5 at 1.89 to 2.02 and 1 at 2.32 Å)", "Ta": "6 O (5 at 1.79 to 2.01 and 1 at 2.48 Å) [TaO₆ octahedron, uneven bonds, angles 74 to 106°]", "O1": "2 Ga at 1.89 and 2.02 Å and 1 Ta at 1.94 Å", "O2": "1 Ta at 1.79 Å and 1 Ga at 1.91 Å (Ta–O–Ga 166°)", "O3": "3 Ta (2 at 1.96 and 1 at 2.48 Å, the nearest two 146° apart) and 1 Ga at 2.32 Å", "O4": "2 Ga at 1.97 Å and 1 Ta at 2.01 Å"}, "shortest_distances_of_other_pairs_Å": {"Ga–Ga": 2.95, "Ga–Ta": 3.23, "Ta–Ta": 3.55}, "lowest_mixture_of_other_formulas": [{"formula": "Ta2O5", "space_group": "C2/c", "share_of_atoms": 0.583, "formation_energy_eV_per_atom": -3.09, "structure_is_by_analogy": true}, {"formula": "Ga2O3", "space_group": "C2/m", "share_of_atoms": 0.417, "formation_energy_eV_per_atom": -2.087, "structure_is_from": "the Materials Project"}], "energy_above_that_mixture_meV_per_atom": 43}, "measured": ["Measured on GaTaO4 (P2/c): band gap 4.61 eV (powder, diffuse reflectance)."], "notes_on_the_results": {"notes": ["Through its 6 O, Ga shares edges with 1 Ga and 3 Ta, and corners with 2 Ga (Ga–O–Ga 144°) and 2 Ta. Through its 6 O, Ta shares edges with 3 Ga and 2 Ta, and corners with 2 Ga and 2 Ta (Ta–O–Ta 146°).", "The crystal lies 58 meV per atom above another structure of this formula, one built by analogy with a form of InTaO₄, in space group P2/c. That structure has a formation energy of −2.687 eV per atom and 10.6 Å³ per atom, and is listed with 12 atoms in its primitive cell. On its own mesh of k-points, that structure's gap is 4.1 eV in r²SCAN.", "No moments survive from a start with parallel spins.", "The band gap is indirect, from a point near k = (1.03, 0.16, −0.45) to the zone-boundary point k = (0, 0, 0.5). The least direct gap lies at the zone-boundary point k = (0, 0, 0.5). Here k is in the reciprocal axes of the conventional cell."]}, "run_times": {"relaxation_and_ground_state": ["The learned potential PET-MAD, first guess at the structure, which DFT may not use (12 atoms): 10 s on 4 vCPUs (Intel Xeon).", "r²SCAN single point, 3 runs (12 atoms): from 7 s (36 k-points) to 15 s (240 k-points) on 4 vCPUs (AMD EPYC), summing to 33 s.", "r²SCAN relaxation (12 atoms, 72 k-points, 5 steps): 9 s on 4 vCPUs (AMD EPYC).", "r²SCAN single point with band energies (12 atoms, 72 k-points, bands at 138 k-points): 9 s on 16 vCPUs (AMD EPYC).", "r²SCAN single point with band energies, 2 runs (12 atoms, 72 k-points): 8 s (bands at 40 k-points) and 9 s (bands at 46 k-points) on 4 vCPUs (AMD EPYC).", "r²SCAN+SOC single point with band energies (12 atoms, 36 k-points, bands at 14 k-points): 8 s on 16 vCPUs (AMD EPYC).", "Together these used 9.1 vCPU-minutes."]}}